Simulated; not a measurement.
{"formula": "Y2RhZn3", "space_group": "Cm", "property": "plasma frequency and Fermi velocity", "method": {"name": "r²SCAN", "program": "The DFT code and BoltzTraP2 26.3.1", "known_error": "In our tests on 28 metals, its plasma frequencies missed the measured ones by 13% in the median and were mostly too high, most of all in the magnets Fe and FeSn, at 1.7 and 2.6 times the measured."}, "notes": ["BoltzTraP2 interpolated the bands from 1217 irreducible k-points. The sums over the Fermi surface are at 300 K, without spin–orbit coupling. The plasma frequency is Drude's, unscreened. All electrons are taken to have one mean free path λ, which isn't calculated. Correlations that make electrons heavier are left out."], "values": {"plasma_frequency_eV": 3.54, "rms_fermi_velocity_1e5_m_per_s": 3.84, "resistivity_times_mean_free_path_1e-16_ohm_m2": 17.4, "lowest_plasma_frequency_eV": 2.63, "highest_plasma_frequency_eV": 4.7, "resistivity_times_mean_free_path_along_best_axis_1e-16_ohm_m2": 11.4, "resistivity_times_mean_free_path_along_worst_axis_1e-16_ohm_m2": 27.8}, "structure": {"cell": {"a": 10.039, "b": 4.324, "c": 6.929, "beta": 130.07}, "sites": [["Y", "2a", 0, 0, 0], ["Y", "2a", 0.102, 0, 0.6067], ["Rh", "2a", 0.3964, 0, 0.6238], ["Zn", "2a", 0.3825, 0, 0.2122], ["Zn", "2a", 0.719, 0, 0.0306], ["Zn", "2a", 0.7181, 0, 0.4162]], "relaxed_in": "r²SCAN", "starting_structure": "a calculated one from the Alexandria database"}, "ground_state": {"method": "r²SCAN", "program": "dft", "energy_above_hull_meV_per_atom": 41, "magnetic_order": "none"}, "notes_on_the_results": {"notes": ["The plasma frequency is 4.70 eV along b, 2.94 at 16° from c and 2.63 at 16° from the normal to the bc plane, with a root mean square of 3.54. On their own k-mesh, these sums have 0.63 states per eV and atom at the Fermi level.", "The resistivity times λ is 11.4 × 10⁻¹⁶ Ω m² along b, 20.3 at 4° from c and 27.8 at 4° from the normal to the bc plane, with a harmonic mean of 17.4."]}, "run_times": {"this_property": ["r²SCAN single point with band energies (6 atoms, 400 k-points, bands at 176 k-points): 32 s on 4 vCPUs (AMD EPYC).", "r²SCAN single point with band energies, 4 runs (6 atoms, 400 k-points): from 12 s (bands at 320 k-points) to 22 s (bands at 1,217 k-points) on 16 vCPUs (AMD EPYC), summing to 62 s.", "BoltzTraP2, band interpolation and Boltzmann transport, 3 runs (6 atoms, 5 bands): from 3 s (176 irreducible k-points) to 8 s (1,217 irreducible k-points) on 4 vCPUs (AMD EPYC), summing to 15 s.", "Together these used 20 vCPU-minutes."]}}